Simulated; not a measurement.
{"formula": "SrCeN2", "space_group": "R-3m", "property": "infrared spectrum", "method": {"name": "r²SCAN, from the harmonic vibrations at Γ and the Born charges", "program": "dft", "known_error": "In our tests of r²SCAN on 200 measured infrared and Raman lines of 41 crystals, half of the frequencies were within 1.6% and nine in ten within 7%, soft ones worst, but no intensity was compared with a measurement."}, "notes": ["By symmetry, the optical modes are A1g + Eg, seen in Raman spectra alone; and 2A2u + 2Eu, seen in infrared spectra alone.", "Only a few kinds of bond are examined in naming a mode's motion, so it may also stretch others.", "The lines are at their harmonic, transverse frequencies. Stability away from Γ wasn't calculated. Intensities are areas, averaged over directions and for a mole of the formula as it's written. A relative one has the largest as 100, and is null where symmetry forbids the line. Brackets give the direction of the field that is absorbed. Only the main shares of the kinetic energy are given.", "The remaining notes are on the crystal's structure and ground state.", "The gap in r²SCAN is typically 20 to 30% too narrow, by our tests."], "values": {"infrared_active_lines": 4, "strongest_line_cm-1": 175, "its_intensity_km_per_mol": 5575, "total_intensity_km_per_mol": 7264, "highest_polar_longitudinal_frequency_cm-1": 510, "lines": [{"frequency_cm-1": 97, "symmetry": "Eu (⊥ c)", "relative_intensity": 0, "raman_active": false, "kinetic_energy": "Sr 64%, Ce 36%"}, {"frequency_cm-1": 175, "symmetry": "Eu (⊥ c)", "relative_intensity": 100, "raman_active": false, "kinetic_energy": "N 89%", "motion": "stretches Ce–N"}, {"frequency_cm-1": 185, "symmetry": "A2u (∥ c)", "relative_intensity": 14, "raman_active": false, "kinetic_energy": "Sr 55%, N 34%"}, {"frequency_cm-1": 247, "symmetry": "Eg", "relative_intensity": null, "raman_active": true, "kinetic_energy": "N 100%", "motion": "stretches Ce–N"}, {"frequency_cm-1": 280, "symmetry": "A2u (∥ c)", "relative_intensity": 16, "raman_active": false, "kinetic_energy": "N 55%, Ce 34%"}, {"frequency_cm-1": 498, "symmetry": "A1g", "relative_intensity": null, "raman_active": true, "kinetic_energy": "N 100%"}]}, "structure": {"cell": {"a": 3.638, "c": 17.948}, "sites": [["Sr", "3a", 0, 0, 0], ["Ce", "3b", 0, 0, 0.5], ["N", "6c", 0, 0, 0.2357]], "relaxed_in": "r²SCAN", "starting_structure": "a measured one from the Crystallography Open Database"}, "ground_state": {"method": "r²SCAN", "program": "dft", "energy_above_hull_meV_per_atom": 0, "magnetic_order": "none"}, "notes_on_the_results": {"notes": ["The Born charges, as means over directions and each element's atoms, are 2.66 for Sr, 5.13 for Ce and −3.90 for N. A line's dipole needn't follow from the mean Born charges, since their principal values run from 2.31 to 3.37 for Sr and from 3.18 to 6.11 for Ce."]}, "run_times": {"this_property": ["r²SCAN DFPT Γ-point phonons, permittivity and Born charges with their ground state (4 atoms, 242 k-points, 1,936-point k-mesh for the field's response in a reduced basis, 3,872-point k-mesh for the sum of the electric susceptibility): 3.6 min on 4 vCPUs (AMD EPYC 9R45)."]}}